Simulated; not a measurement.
{"formula": "Pu2Al3Ge", "space_group": "R-3m", "property": "plasma frequency and Fermi velocity", "method": {"name": "r²SCAN", "program": "The DFT code and BoltzTraP2 26.3.1", "known_error": "In our tests on 28 metals, its plasma frequencies missed the measured ones by 13% in the median and were mostly too high, most of all in the magnets Fe and FeSn, at 1.7 and 2.6 times the measured."}, "notes": ["BoltzTraP2 interpolated the bands from 1743 irreducible k-points. The sums over the Fermi surface are at 300 K, without spin–orbit coupling, averaged over magnetic domains. The plasma frequency is Drude's, unscreened. All electrons are taken to have one mean free path λ, which isn't calculated. Correlations that make electrons heavier are left out.", "In reality an actinide's 5f bands are much changed by spin–orbit coupling and by correlation, which are left out, so these figures are only a rough guide wherever those bands reach the Fermi level.", "These are the figures of the magnetic order that is given, and can change much with that order.", "The remaining notes are on the crystal's structure and ground state.", "A partly filled 5f shell has several states in r²SCAN, and a calculation can end in one that is up to 0.1 eV per atom above the lowest, with another gap and another ranking of the magnetic orders. In our tests, r²SCAN's volumes for metals with moments on plutonium ran from 6% too small to 10% too large.", "The ground state's moments on plutonium are the spins alone, without the orbital moments that spin–orbit coupling brings. The real moments on plutonium, and their order, may be quite different, and in many such metals they vanish.", "DFT can miss strong correlation in the 5f bands of plutonium, so the real states at the Fermi level may be quite different.", "r²SCAN can give a metal moments that are too large, or that the real one lacks, and can choose the wrong order."], "caution": "The crystal's structure or ground state is in some doubt; see the notes after the results.", "values": {"plasma_frequency_eV": 2.02, "rms_fermi_velocity_1e5_m_per_s": 2.0, "resistivity_times_mean_free_path_1e-16_ohm_m2": 27.4, "lowest_plasma_frequency_eV": 1.96, "highest_plasma_frequency_eV": 2.14, "resistivity_times_mean_free_path_along_best_axis_1e-16_ohm_m2": 26.9, "resistivity_times_mean_free_path_along_worst_axis_1e-16_ohm_m2": 27.7}, "structure": {"cell": {"a": 5.489, "c": 13.632}, "sites": [["Pu", "6c", 0, 0, 0.3767], ["Al", "9d", 0.5, 0, 0.5], ["Ge", "3a", 0, 0, 0]], "relaxed_in": "r²SCAN", "starting_structure": "a calculated one from the Alexandria database"}, "ground_state": {"method": "r²SCAN", "program": "dft", "energy_above_hull_meV_per_atom": 0, "magnetic_order": "antiferromagnetic"}, "notes_on_the_results": {"notes": ["The plasma frequency is 1.96 eV in the ab plane and 2.14 along c, with a root mean square of 2.02. On their own k-mesh, these sums have 0.78 states per eV and atom at the Fermi level.", "The resistivity times λ is 27.7 × 10⁻¹⁶ Ω m² in the ab plane and 26.9 along c, with a harmonic mean of 27.4.", "The remaining notes are on the crystal's structure and ground state.", "In its magnetic order, a distortion strains the crystal by up to 0.6% and shifts atoms by up to 0.01 Å, which is averaged out in the structure that is given."]}, "run_times": {"this_property": ["r²SCAN single point with band energies, 9 runs (12 atoms, 392 k-points, spin-polarised): from 52 s (bands at 92 k-points) to 4.9 min (bands at 638 k-points) on 16 vCPUs, summing to 25 min.", "BoltzTraP2, band interpolation and Boltzmann transport, 4 runs (12 atoms, 20 bands): from 3 s (92 irreducible k-points) to 16 s (1,743 irreducible k-points) on 4 vCPUs (AMD EPYC), summing to 32 s.", "Together these used 6.8 vCPU-hours."]}}